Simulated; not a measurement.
{"material": "amorphous Sc₀.₇Al₀.₃O₁.₅ on Si", "family": "amorphous insulators on silicon, germanium and other cubic channels", "design": {"channel": "Si", "host": "Sc", "guest": "Al", "share": 0.3, "nitrogen": 0}, "what": "one cell of amorphous Sc₀.₇Al₀.₃O₁.₅", "formula": "Al13Sc31O66", "method": "Quenched from the melt with the learned potential PET-MAD, which also gave the vibrations, and relaxed with its cell in r²SCAN (our DFT code). The gap with vibrations is from one snapshot, so its difference from the gap at rest is noisy. A gap is at Γ. It passes over one filled level for every 20 anions, and up to as many empty ones that are spread over fewer than ten atoms. Our DFT code is version 0.2.0, and VASP is version 6.6.1, in our patched build r10. PET-MAD gives forces in two ways, as the gradient of its energy and by a quicker direct prediction, which needn't agree with it. This cell was quenched with the gradient, and the glasses in the method's own check against measurements with the direct forces. The optical permittivity is from r²SCAN in VASP.", "check_against_measurements": {"summary": "This method failed its check, against internal photoemission from one group on 12 channels and photoemission from seven groups on silicon. Between channels, a change in the insulator's conduction edge over the channel's valence edge was 0.68 eV off (root mean square), where 0.5 was allowed and predicting no change gives 0.70. A change of insulator was 0.69 eV off for electrons, against 0.64, and 0.87 for holes, against 0.92. Without silica, both were about twice as far off as predicting no change. Against internal photoemission, the conduction edges of insulators other than silica lay 0.5 eV too low on silicon, on average, and 0.5 eV too high on germanium. Barriers for holes were 0.7 eV too high on average, and Al₂O₃'s and HfO₂'s on silicon 0.9 to 2.3 eV too high. Nine of the alloy channels weren't compared, SiGe among them. The channel's gap, which the barrier for electrons subtracts, is unchecked, as are the density, the permittivity and the bonds.", "properties": {}}, "caveats": ["By our own rule, a cell is partly crystallised if its cations' strongest Bragg peak is over half a perfect crystal's. Glassy ones have 0.15 to 0.4 of it, and some lie between.", "The hybrid's gaps of these glasses can miss those of real films by about 2 eV either way. Silica's is 9.9 eV against a measured 8.9 (Afanas'ev and Stesmans, 2000)."], "quench_ps": 13.8, "partly_crystallised": false, "density_g_cm3": 3.41, "optical_permittivity_zz": 3.64, "gap_ev": {"r2scan": 4.483, "hse06": 5.627, "dielectric_dependent_pbe0": 6.619, "dielectric_dependent_pbe0_with_vibrations": 6.144}, "cations": {"Al": {"anions_around": 4.308, "median_bond_angstrom": 1.791}, "Sc": {"anions_around": 5.742, "median_bond_angstrom": 2.094}}, "largest_force_left_ev_angstrom": 0.042, "structure_from_learned_potential": {"lattice_angstrom": [[11.132, 0.0, 0.0], [0.0, 11.132, 0.0], [0.0, 0.0, 11.132]], "sites_fractional": [["Sc", 0.6372, 0.9253, 0.922], ["O", 0.7947, 0.9489, 0.0153], ["O", 0.6509, 0.7493, 0.9602], ["Sc", 0.5883, 0.1888, 0.37], ["Al", 0.7403, 0.2813, 0.6324], ["Sc", 0.1805, 0.9159, 0.7613], ["O", 0.1712, 0.5584, 0.7251], ["Sc", 0.568, 0.6041, 0.7167], ["Sc", 0.7728, 0.6324, 0.2815], ["O", 0.231, 0.4702, 0.4605], ["Al", 0.2812, 0.827, 0.489], ["O", 0.0911, 0.3398, 0.829], ["Sc", 0.7619, 0.6097, 0.956], ["Al", 0.4294, 0.005, 0.1493], ["Sc", 0.936, 0.3555, 0.9229], ["Al", 0.9604, 0.0588, 0.6036], ["O", 0.2066, 0.0472, 0.8746], ["Sc", 0.8016, 0.1252, 0.0043], ["Sc", 0.8534, 0.5814, 0.6061], ["O", 0.8759, 0.6611, 0.1198], ["O", 0.4749, 0.9901, 0.8167], ["O", 0.7409, 0.6698, 0.7109], ["O", 0.6302, 0.1291, 0.9425], ["Sc", 0.1102, 0.2637, 0.2305], ["O", 0.303, 0.9241, 0.6283], ["O", 0.3963, 0.1192, 0.0411], ["Al", 0.5768, 0.4564, 0.2164], ["O", 0.6144, 0.755, 0.2983], ["O", 0.397, 0.5427, 0.7897], ["O", 0.294, 0.9199, 0.1449], ["O", 0.8882, 0.4869, 0.2926], ["O", 0.3997, 0.6765, 0.0475], ["O", 0.4719, 0.2612, 0.8258], ["Sc", 0.6434, 0.3292, 0.8954], ["Sc", 0.9166, 0.8327, 0.0629], ["Sc", 0.1354, 0.859, 0.2598], ["O", 0.1226, 0.7643, 0.4379], ["O", 0.5906, 0.4126, 0.6524], ["O", 0.9141, 0.7607, 0.8942], ["O", 0.541, 0.5995, 0.5326], ["Sc", 0.1453, 0.3187, 0.5505], ["O", 0.6465, 0.5242, 0.3535], ["O", 0.476, 0.3501, 0.4437], ["O", 0.9346, 0.8721, 0.2798], ["Sc", 0.5499, 0.9118, 0.3802], ["Sc", 0.1843, 0.0402, 0.0568], ["O", 0.0113, 0.9676, 0.729], ["O", 0.7764, 0.3125, 0.7819], ["Sc", 0.8885, 0.0561, 0.3175], ["O", 0.2439, 0.949, 0.3905], ["Al", 0.9028, 0.3983, 0.4248], ["O", 0.6188, 0.5117, 0.8841], ["O", 0.8486, 0.915, 0.5691], ["Al", 0.1498, 0.0705, 0.3956], ["O", 0.9995, 0.3797, 0.1139], ["O", 0.0692, 0.1752, 0.6316], ["Sc", 0.4643, 0.2879, 0.6426], ["O", 1.0, 0.4559, 0.5363], ["O", 0.8421, 0.6696, 0.4493], ["O", 0.2796, 0.6996, 0.5876], ["O", 0.7044, 0.0414, 0.3908], ["O", 0.7763, 0.326, 0.0211], ["O", 0.0135, 0.0176, 0.4586], ["Al", 0.3133, 0.6713, 0.7394], ["O", 0.4598, 0.7536, 0.7369], ["O", 0.2883, 0.3108, 0.659], ["O", 0.8997, 0.5227, 0.8646], ["O", 0.7172, 0.9427, 0.7608], ["O", 0.832, 0.1526, 0.603], ["Sc", 0.8532, 0.8304, 0.7375], ["Sc", 0.9491, 0.814, 0.4593], ["Sc", 0.2255, 0.7354, 0.0406], ["Sc", 0.0289, 0.5615, 0.1483], ["O", 0.9487, 0.1675, 0.919], ["O", 0.8427, 0.144, 0.1742], ["Al", 0.3468, 0.4276, 0.3636], ["Sc", 0.5551, 0.7393, 0.1126], ["O", 0.1496, 0.6895, 0.2025], ["Al", 0.476, 0.1221, 0.9006], ["O", 0.0876, 0.8805, 0.0629], ["Al", 0.4528, 0.9025, 0.6857], ["O", 0.2774, 0.3534, 0.2418], ["O", 0.5441, 0.9348, 0.5586], ["O", 0.11, 0.602, 0.9942], ["Al", 0.6031, 0.4549, 0.4931], ["Sc", 0.1377, 0.6027, 0.5428], ["O", 0.2183, 0.76, 0.8426], ["Sc", 0.7014, 0.021, 0.5934], ["O", 0.4391, 0.5385, 0.2914], ["O", 0.6091, 0.1917, 0.5719], ["Sc", 0.2507, 0.4165, 0.803], ["O", 0.0926, 0.0696, 0.2427], ["O", 0.4148, 0.7846, 0.4039], ["O", 0.1784, 0.2148, 0.0752], ["O", 0.6529, 0.5746, 0.1296], ["Sc", 0.341, 0.2987, 0.0851], ["O", 0.5047, 0.3885, 0.0867], ["O", 0.4804, 0.0608, 0.291], ["O", 0.7687, 0.3988, 0.5184], ["Sc", 0.0388, 0.6344, 0.8347], ["Sc", 0.8326, 0.3246, 0.1941], ["Al", 0.5098, 0.6539, 0.3851], ["O", 0.3017, 0.4242, 0.9721], ["O", 0.938, 0.2633, 0.3495], ["O", 0.5424, 0.9163, 0.0904], ["Sc", 0.0838, 0.1636, 0.8096], ["O", 0.184, 0.2203, 0.4095], ["O", 0.6552, 0.3137, 0.2632], ["O", 0.983, 0.6986, 0.6482], ["Sc", 0.4507, 0.5232, 0.9696]]}, "structure_after_r2scan": {"lattice_angstrom": [[11.08, -0.161, 0.105], [-0.161, 11.423, 0.07], [0.105, 0.07, 10.778]], "sites_fractional": [["Sc", 0.6413, 0.9306, 0.9337], ["O", 0.8007, 0.9568, 0.0258], ["O", 0.6546, 0.7582, 0.9642], ["Sc", 0.5857, 0.1851, 0.3721], ["Al", 0.7486, 0.2721, 0.6301], ["Sc", 0.1698, 0.9251, 0.7556], ["O", 0.1705, 0.576, 0.719], ["Sc", 0.5596, 0.606, 0.7137], ["Sc", 0.772, 0.6254, 0.2844], ["O", 0.2305, 0.4638, 0.4564], ["Al", 0.2819, 0.8295, 0.4835], ["O", 0.0836, 0.3607, 0.8192], ["Sc", 0.7581, 0.6206, 0.9401], ["Al", 0.4261, 0.9952, 0.1604], ["Sc", 0.9183, 0.3615, 0.897], ["Al", 0.9749, 0.0721, 0.6173], ["O", 0.2053, 0.0431, 0.8752], ["Sc", 0.8066, 0.1303, 0.0087], ["Sc", 0.8548, 0.5682, 0.634], ["O", 0.8725, 0.6573, 0.1146], ["O", 0.4773, 0.987, 0.822], ["O", 0.7347, 0.668, 0.7241], ["O", 0.6311, 0.1244, 0.9549], ["Sc", 0.1059, 0.2624, 0.2196], ["O", 0.3035, 0.9184, 0.6271], ["O", 0.3926, 0.1071, 0.0497], ["Al", 0.5814, 0.4478, 0.2123], ["O", 0.6188, 0.7424, 0.3037], ["O", 0.3903, 0.5613, 0.798], ["O", 0.292, 0.9083, 0.145], ["O", 0.896, 0.491, 0.2882], ["O", 0.397, 0.6792, 0.0493], ["O", 0.4712, 0.2522, 0.8365], ["Sc", 0.6322, 0.3336, 0.9092], ["Sc", 0.9127, 0.8318, 0.0673], ["Sc", 0.1314, 0.8534, 0.2621], ["O", 0.1225, 0.764, 0.4385], ["O", 0.5731, 0.4201, 0.6548], ["O", 0.908, 0.7607, 0.894], ["O", 0.5421, 0.5975, 0.5242], ["Sc", 0.1445, 0.3175, 0.5573], ["O", 0.6576, 0.5026, 0.3463], ["O", 0.4736, 0.3442, 0.4416], ["O", 0.9338, 0.8675, 0.2806], ["Sc", 0.5632, 0.9101, 0.3709], ["Sc", 0.1891, 0.0337, 0.0608], ["O", 0.9973, 0.9472, 0.7127], ["O", 0.7679, 0.3183, 0.7812], ["Sc", 0.8882, 0.0414, 0.319], ["O", 0.2378, 0.9506, 0.3902], ["Al", 0.9091, 0.4115, 0.4289], ["O", 0.6137, 0.512, 0.8813], ["O", 0.8194, 0.8924, 0.551], ["Al", 0.1522, 0.073, 0.3954], ["O", 0.0038, 0.3804, 0.1076], ["O", 0.0921, 0.1673, 0.6591], ["Sc", 0.4613, 0.2883, 0.6466], ["O", 0.0035, 0.4593, 0.5483], ["O", 0.8423, 0.6497, 0.4562], ["O", 0.2921, 0.6962, 0.5718], ["O", 0.7075, 0.044, 0.3843], ["O", 0.7762, 0.3259, 0.0227], ["O", 0.0097, 0.0298, 0.4632], ["Al", 0.3121, 0.6845, 0.7338], ["O", 0.4619, 0.759, 0.732], ["O", 0.2885, 0.3259, 0.6709], ["O", 0.8963, 0.5308, 0.8344], ["O", 0.7192, 0.9472, 0.7652], ["O", 0.8404, 0.1491, 0.6087], ["Sc", 0.8433, 0.8296, 0.7329], ["Sc", 0.9408, 0.7957, 0.4703], ["Sc", 0.2265, 0.7389, 0.0377], ["Sc", 0.0252, 0.5594, 0.1435], ["O", 0.945, 0.179, 0.9027], ["O", 0.8655, 0.152, 0.1795], ["Al", 0.3468, 0.4166, 0.3595], ["Sc", 0.5539, 0.735, 0.1183], ["O", 0.1424, 0.6883, 0.2015], ["Al", 0.4794, 0.1144, 0.9065], ["O", 0.0857, 0.8792, 0.0612], ["Al", 0.4532, 0.9048, 0.6864], ["O", 0.2801, 0.341, 0.2334], ["O", 0.5437, 0.9403, 0.5536], ["O", 0.1145, 0.6019, 0.9852], ["Al", 0.6012, 0.4535, 0.4921], ["Sc", 0.1431, 0.6011, 0.5329], ["O", 0.2136, 0.7713, 0.8356], ["Sc", 0.7043, 0.0188, 0.5923], ["O", 0.4414, 0.5327, 0.2905], ["O", 0.6141, 0.194, 0.5746], ["Sc", 0.2442, 0.4409, 0.805], ["O", 0.1006, 0.0734, 0.2377], ["O", 0.4131, 0.7911, 0.387], ["O", 0.1748, 0.2114, 0.0457], ["O", 0.6418, 0.5729, 0.12], ["Sc", 0.3449, 0.289, 0.0727], ["O", 0.5111, 0.379, 0.079], ["O", 0.4772, 0.0562, 0.3009], ["O", 0.7709, 0.3971, 0.525], ["Sc", 0.04, 0.6503, 0.8294], ["Sc", 0.8401, 0.3257, 0.1991], ["Al", 0.4944, 0.6575, 0.3842], ["O", 0.3052, 0.4228, 0.9734], ["O", 0.9548, 0.2832, 0.355], ["O", 0.5464, 0.9111, 0.1154], ["Sc", 0.1108, 0.1921, 0.846], ["O", 0.1896, 0.218, 0.4176], ["O", 0.6553, 0.3028, 0.2571], ["O", 0.9769, 0.7016, 0.6457], ["Sc", 0.4505, 0.5279, 0.978]]}, "run_times": ["r²SCAN and HSE06 on the channel's crystal in our DFT code (8 atoms): 26 s on 16 vCPUs (Intel Xeon).", "melt and quench of the insulator on the channel with PET-MAD, 10 runs (229 atoms): 664 to 1,598 s each on 16 vCPUs (AMD EPYC, Intel Xeon).", "r²SCAN relaxation of the stack in our DFT code, 10 runs (229 atoms): 107 to 351 s each on 16 vCPUs (AMD EPYC, Intel Xeon).", "melt, quench and vibrations of the glass with PET-MAD, on its energy's gradient, 6 runs (110 atoms): 1,768 to 1,846 s each on 4 vCPUs (Intel Xeon).", "r²SCAN relaxation of the glass in our DFT code, 6 runs (110 atoms): 106 to 324 s each on 16 vCPUs (AMD EPYC, Intel Xeon).", "levels of the glass in our DFT code, once with HSE06 and twice with dielectric-dependent PBE0, 6 runs (110 atoms): 231 to 377 s each on 16 vCPUs (AMD EPYC, Intel Xeon)."]}